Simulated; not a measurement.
{"property": "migration barrier of a dopant or an impurity", "host": "InGaAs2", "host_structure": "ordered zinc-blende", "guest": "Ge", "defect": "interstitial Ge", "charge": 2, "unpaired_electrons": 0, "choice_of_charge": "A rough first look in r²SCAN tried the charges +4, +2 and 0, and set aside +4, for which it had no lowest form that held its carriers. This one was taken as the lowest of the rest over part of the gap. It needn't be the stable one at a given Fermi level.", "definition": "The highest point of the lowest path that was found on which the guest can travel without end in at least one direction, counted from the defect's lowest form (a form is a relaxed local minimum), at a fixed charge and spin. As for diffusion in equilibrium, the path needn't pass through that form, though a guest that starts there has to get out of it first. The guest may take a host atom's site while that atom stays beside it (within 3.3 Å for the lowest form, unless the path has a lower one, and about 4.7 Å on the way, or 0.3 Å more in the larger cell). It leaves out the energy to form the defect, and any trapping at others.", "method": "Plane-wave PAW DFT in our DFT code, on the host's r²SCAN lattice, with the supercell fixed and all atoms free. Forms were relaxed from many starts and joined by climbing-image elastic bands, in r²SCAN at 420 eV, in 64 sites with 2×2×2 k-points. The search then went on from its low forms and hops in 144 sites with one mean-value k-point. In all it took 142 relaxations and 97 bands in r²SCAN. r²SCAN's barrier is from single points on the deciding structures, at 520 eV with 2×2×2 k-points. HSE06's adds to each of those the change from r²SCAN to HSE06 in the 64-site cell, where both relaxed the forms and the bands. HSE06 had no search of its own. The barrier has no spin polarisation. Single points at 420 eV, with the searches' k-points, then tested the lowest form and the highest saddle against r²SCAN's triplet and, if that lay under 2.5 eV above, against a start with opposite spins. Warnings about magnetism can come from those. A charged cell has a uniform background, and no correction, which would nearly cancel in a barrier. There is no zero-point, thermal, spin–orbit or added dispersion term.", "known_errors": "Against measured barriers of interstitials, r²SCAN missed 13 in covalent semiconductors, mostly silicon, by 0.11 eV on average (at worst 0.75 too low); 5 of H, Li and He in TiO₂, SnO₂ and In₂O₃ by 0.42 eV on average (at worst 1.15 too low); and 10 loosely measured ones, most in nitrides, by 0.43 eV on average (at worst 1.15 too low). HSE06 did about as well. None was of a halogen or in HfO₂, ZrO₂ or Al₂O₃, and a measured barrier can include trapping or be along a harder direction. The search can miss a lower form or path. A second one, with other random starts and twice the effort, moved 3 of 97 barriers by over 0.1 eV. VASP, on the same structures, came within 0.02 eV of 18 r²SCAN barriers of closed-shell defects in hosts with a gap, on average, and 0.11 at worst.", "migration_barrier_eV": {"r2SCAN": 1.03, "HSE06": 1.16}, "r2SCAN_barrier_is_for_travel": "within the (0 0 1) plane, to within about 0.05 eV", "directions": {"about": "These are r²SCAN's as relaxed, and those by extent count from form A. Directions and planes are in the conventional cell, and stand for their equivalents, which together may span more dimensions than one path does. All but the lowest had a lighter search, and so are upper bounds.", "r2SCAN_barriers_by_extent_of_travel_eV": {"along [0 1 0]": 1.03, "within the (0 0 1) plane": 1.04, "in all three dimensions": 1.09}}, "path": {"about": "Structures and energies here are r²SCAN's as relaxed, before the final single points, and energies count from form A. A letter stands for all of a form's copies by symmetry, and a hop may be taken either way. Up to five of the lowest forms are listed, with those on the path. Other atoms than those named may lie well off their sites.", "forms": {"A": {"r2SCAN_energy_eV": 0.0, "is": "Ge between the sites. Nearest to the guest are 4 As at 2.56 Å, 4 Ga at 3.08 to 3.09 Å and 2 In at 3.13 Å."}, "B": {"r2SCAN_energy_eV": 0.03, "is": "Ge between the sites. Nearest to the guest are 4 As at 2.66 to 2.67 Å, 2 Ga at 3.07 Å and 4 In at 3.09 Å."}, "C": {"r2SCAN_energy_eV": 0.05, "is": "Ge between the sites. Nearest to the guest are 1 As at 2.66 Å, 2 Ga at 2.71 to 2.72 Å, 2 In at 2.89 to 2.91 Å, 4 As at 2.90 to 2.98 Å and 1 As at 3.29 Å."}, "D": {"r2SCAN_energy_eV": 0.48, "is": "Ge on a site of Ga, with a displaced Ga atom 3.1 Å from it. Nearest to the guest are 4 As at 2.48 to 2.61 Å and 1 Ga at 3.10 Å."}, "E": {"r2SCAN_energy_eV": 0.5, "is": "Ge on a site of Ga, with a displaced Ga atom 2.8 Å from it. Nearest to the guest are 4 As at 2.47 to 2.56 Å and 1 Ga at 2.76 Å."}, "F": {"r2SCAN_energy_eV": 0.91, "is": "Ge 0.6 Å from a site of As, with a displaced As atom 2.2 Å from it. Nearest to the guest are 1 As at 2.23 Å and 1 Ga at 2.47 Å."}}, "hops": [{"hop": 1, "between": ["C", "F"], "largest_moves": "Ge by 2.5 Å and As by 1.6 Å", "r2SCAN_energies_along_it_eV": [0.06, 0.11, 0.33, 0.62, 0.88, 1.03, 0.96, 0.91], "is_the_highest": true}], "a_sequence_of_hops_that_repeats": [1, 1], "at_the_highest_saddle": "Nearest to the guest are 1 As at 2.26 Å, 1 Ga at 2.50 Å and 1 In at 2.81 Å.", "r2SCAN_top_of_the_lowest_path_found_that_passes_through_A_as_relaxed_eV": 1.23, "in_HSE06": "Its value is from another path than this one, which comes close in r²SCAN."}, "r2SCAN_as_relaxed_by_sites_in_the_supercell_eV": {"64": 1.06, "144": 1.03, "64, for the larger cell's form and saddle": 1.06}, "structures": {"about": "The cells are the host's r²SCAN ones. The atoms are those within 4.5 Å of the guest, in Å from it, as r²SCAN relaxed them. The saddle needn't lie beside the lowest form.", "space_group": "P-4m2 (115)", "conventional_cell_ang": [[4.153, 0.0, 0.0], [0.0, 4.153, 0.0], [0.0, 0.0, 5.924]], "supercell_ang": [[12.458, 0.0, 11.847], [0.0, 12.458, 11.847], [0.0, -12.458, 11.847]], "lowest_form": ["Ge 0.00 0.00 0.00", "As 0.00 -2.13 -1.41", "As -2.14 0.00 1.41", "As 0.00 2.14 -1.41", "As 2.14 0.00 1.41", "Ga 2.18 -2.18 0.00", "Ga -2.18 -2.18 0.00", "Ga 2.18 2.18 0.00", "Ga -2.18 2.18 0.00", "In 0.00 0.00 3.13", "In 0.00 0.00 -3.13"], "highest_saddle": ["Ge 0.00 0.00 0.00", "As -0.74 -2.04 0.62", "Ga -0.65 1.73 -1.68", "In 1.66 -1.18 1.94", "As 1.46 1.12 -2.79", "As -0.70 3.41 0.06", "As 3.44 -1.03 0.01", "In -2.96 -1.07 1.82", "As 1.38 1.07 3.25", "In 1.41 3.15 1.62", "Ga -0.67 -3.49 -1.45", "Ga 3.48 1.10 -1.33", "As -2.76 1.05 -2.69", "As 1.40 -3.14 -2.71", "As -2.76 1.08 3.24"]}, "warnings_in_any_run_including_those_set_aside": {"cutoff_below_recommended": "The cutoff of 420 eV is below the recommended 500 eV.", "neb_end_point": "The last end point is at least 0.025 eV higher than another geometry on the same side of the energy maximum, so the barrier from this end point is underestimated.", "lost_moment": "An atom or the cell lost its initial magnetic moment."}, "run_times": ["a first look at one charge, with several r²SCAN relaxations side by side, in our DFT code (65 atoms): 708 s on 16 vCPUs (AMD EPYC).", "a stretch of the search, which is many r²SCAN relaxations and elastic bands, in our DFT code, 9 runs (65 to 145 atoms): 1,770 to 7,196 s each on 16 vCPUs (AMD EPYC).", "r²SCAN single point, in our DFT code, 2 runs (65 atoms): 71 to 100 s each on 16 vCPUs (AMD EPYC).", "r²SCAN single point, at the higher cutoff and on the finer mesh, in our DFT code, 8 runs (145 atoms): 246 to 277 s each on 16 vCPUs (AMD EPYC).", "relaxations in r²SCAN and then in HSE06, in our DFT code, 3 runs (65 atoms): 403 to 461 s each on 16 vCPUs (AMD EPYC).", "elastic bands in r²SCAN and then in HSE06, with their ends' relaxations, in our DFT code, 5 runs (65 atoms): 1,429 to 2,338 s each on 16 vCPUs (AMD EPYC).", "HSE06 single point, in our DFT code (65 atoms): 380 s on 16 vCPUs (AMD EPYC).", "r²SCAN single points that test a closed shell against spin-polarised states, in our DFT code (145 atoms): 667 s on 16 vCPUs (AMD EPYC).", "r²SCAN and HSE06 single points that test a closed shell against spin-polarised states, in our DFT code, 2 runs (65 atoms): 1,898 to 1,969 s each on 16 vCPUs (AMD EPYC)."]}